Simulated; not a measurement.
{"material": "amorphous La₂Hf₂O₇", "defect": "Ta in place of Hf", "method": "These results are calculated by density functional theory, in the hybrid HSE06 unless a key names another functional. The film is modelled by 6 periodic cells, with no surface, which were chosen from 8 for a low energy and a wide gap. First the learned potential PET-MAD-S 1.6 quenched them from the melt at about 80 K/ps, with springs to keep hot anions from pairing. r²SCAN then aged each by keeping whichever of over 100 local disturbances lowered it, and r²SCAN+rVV10 relaxed it to zero stress. Plain r²SCAN then relaxed its atoms once more. Each site is a random Hf atom of a cell. The film only relaxes about the defect, and isn't melted or annealed with it, so an impurity that was there during growth may be bonded otherwise. Our plane-wave PAW DFT code relaxed each charge at fixed volume and spin, first in r²SCAN (500 eV) from distorted starts and from the neighbouring charges' structures, and then in HSE06 (450 eV) from the best of those, at Γ. Spin–orbit coupling and zero-point motion are left out. Charged cells have Kumagai and Oba's correction, and vertical levels that of Gake et al., both in our own code, with the film's dielectric constants from perturbation theory in r²SCAN, at Γ in one to three of its cells.", "known_error": "In our tests, mostly on vacancies, H and main-group guests in oxides and nitrides, a site's thermodynamic level in HSE06 moved by 0.05 eV in VASP at the same structures (root mean square), by 0.2 in a cell four times as large, and by 0.2 with 60% more starts, which moved a mean of six sites by 0.1. Most hardly moved, and a few by 1 eV or more. Those starts moved HSE06's vertical levels by 0.4 eV, and formation energies in both HSE06 and r²SCAN by 0.2, apart from two sites in Si₃N₄. Where we compared them, HSE06's gaps of such cells lay from about 1.5 eV under measured ones (SiO₂ and AlN) to about 1 over (Nb₂O₅), so whether a level near an edge is in a real film's gap isn't settled.", "check_against_measurements": "In HSE06, eleven vertical levels in amorphous oxides were 0.9 eV from measured absorption, photoemission and detrapping energies (root mean square), which misses our bar of 0.6, though an absorption also has the attraction that these leave out. The error in a change was 1.2 eV, against 2.1 for predicting none. HSE06's thermodynamic levels in two silicate glasses failed against redox potentials in melts: under 80% of pairs were in order, and changes were worse than predicting none. A melt compensates each charge and these cells don't, and the errors follow the defect's charge, by about 1 eV for each unit.", "definitions": "A level is the Fermi level at which two relaxed charges are equal in energy, whatever barrier lies between them. A vertical level keeps the atoms of its first charge, and has no attraction between electron and hole. Each method's edges are its own highest filled and lowest empty levels of the same cell with nothing added. They can be tail states, and they and the film's own traps can lie on the miscoordinated atoms that a fast quench leaves. U is the level at which a charge gains an electron less that at which it loses one. It is given only at sites where every carrier is on or beside the defect, and the spin on the Ta changes in both steps with no bond between anions made or broken, so its mean needn't be the difference of the mean levels. A carrier counts as spread if under about half of it lies in a sphere of 15 atoms' volume. So small a cell can't hold a shallow, hydrogen-like state. A state with no unpaired electron is spin-restricted. Each method has its own state of each charge, which is the lowest that it found, except that one with a spread carrier has to be 0.7 eV lower to count, and one with a carrier trapped elsewhere 0.5 eV. Charges that weren't tried can be lower, as the film itself can trap further carriers. A bond is any contact within 0.45 Å of the covalent radii's sum that no third atom bridges at over 80°. Formation energies have the Fermi level at the method's own valence edge, and exchange atoms with bcc Ta and hcp Hf. They leave out what the glass itself gained, where undoing the defect shows a gain. If the Ta held all the change, its formal valence would be the charge plus 4. An atom's spin or share is that in its Voronoi cell.", "charges_tried": ["+1", "0", "−1"], "site": "5 of 6", "place_angstrom": [2.76, 11.02, 0.64], "bonds_of_the_Hf_that_was_there_in_r2scan": "O at 2.02, O at 2.03, O at 2.04, O at 2.05, O at 2.33, O at 2.46, O at 2.57 Å", "the_host_cells_atoms_by_number_of_bonds_in_r2scan": {"Hf": {"5": 2, "6": 14, "7": 4}, "La": {"5": 2, "6": 7, "7": 5, "8": 5, "9": 1}, "O": {"3": 24, "4": 44, "5": 2}}, "structure_before_relaxing_made_from_the_r2scan_host": {"lattice_angstrom": [[11.899, -0.365, -0.231], [-0.368, 11.691, 0.046], [-0.236, 0.042, 11.936]], "positions_angstrom": {"Hf1": [4.36, 4.83, 10.42], "Hf2": [-0.36, 4.42, 7.81], "Hf3": [10.73, 1.44, 4.86], "Hf4": [8.72, 1.17, 11.61], "Hf5": [6.65, 6.74, 0.29], "Hf6": [11.74, 10.72, 6.38], "Hf7": [5.4, 2.03, 7.09], "Hf8": [2.79, 7.73, 11.57], "Hf9": [5.61, 8.45, 5.95], "Hf10": [6.0, 10.25, 0.56], "Hf11": [6.5, 5.55, 7.18], "Hf12": [8.7, 8.66, 7.18], "Hf13": [7.12, 3.21, 9.58], "Hf14": [0.74, 11.74, 2.92], "Hf15": [0.23, 8.79, 0.29], "Hf16": [10.09, 6.16, 1.78], "Hf17": [4.62, 1.49, 10.52], "Hf18": [5.5, 7.94, 9.35], "Hf19": [1.85, 5.92, 2.36], "La20": [-0.14, 8.06, 8.84], "La21": [0.71, 4.79, 11.11], "La22": [3.4, 2.8, 1.83], "La23": [7.31, 3.71, 1.19], "La24": [11.99, 7.3, 4.8], "La25": [2.93, 6.33, 7.58], "La26": [9.12, 5.72, 10.31], "La27": [10.98, 2.93, 1.85], "La28": [7.02, 1.03, 3.57], "La29": [3.44, -0.05, 5.24], "La30": [1.87, 1.81, 8.21], "La31": [3.19, 10.28, 8.99], "La32": [7.8, 8.74, 3.3], "La33": [9.36, 0.71, 7.9], "La34": [5.45, 5.25, 4.05], "La35": [9.36, 4.45, 4.96], "La36": [8.66, 9.44, 10.55], "La37": [0.07, 0.48, 10.92], "La38": [1.88, 3.38, 5.0], "La39": [3.7, 8.69, 3.12], "O40": [1.29, 7.78, 7.06], "O41": [9.64, 0.12, 10.1], "O42": [6.62, 1.69, 10.95], "O43": [0.68, 1.42, 6.04], "O44": [7.0, 8.5, 1.05], "O45": [8.78, 3.09, 10.68], "O46": [7.85, 4.75, 8.45], "O47": [10.32, 2.72, 6.73], "O48": [5.09, 5.92, 8.73], "O49": [0.65, 10.6, 4.66], "O50": [2.71, 0.61, 10.42], "O51": [10.71, 8.88, 6.57], "O52": [8.85, 2.06, 4.51], "O53": [3.42, 2.11, 6.47], "O54": [6.28, 10.62, 2.55], "O55": [11.52, 3.2, 4.21], "O56": [5.49, 9.63, 10.47], "O57": [7.5, 9.18, 5.56], "O58": [4.84, 6.54, 6.11], "O59": [4.14, 9.15, 0.79], "O60": [2.59, 5.08, 9.62], "O61": [9.22, 4.46, 2.61], "O62": [2.23, 7.07, 4.05], "O63": [4.69, 6.82, 11.15], "O64": [7.81, 10.96, 0.09], "O65": [1.83, 11.06, 7.26], "O66": [4.22, 9.64, 5.16], "O67": [-0.05, 6.1, 2.98], "O68": [11.06, 9.44, 10.42], "O69": [7.27, 1.94, 8.03], "O70": [8.5, 1.77, 1.54], "O71": [8.41, 5.88, 0.6], "O72": [2.38, 1.5, 3.67], "O73": [8.27, 10.13, 8.27], "O74": [9.85, 11.44, 5.93], "O75": [7.48, 5.72, 5.44], "O76": [6.91, 7.59, 7.59], "O77": [1.32, 3.99, 1.63], "O78": [6.42, 4.71, 10.98], "O79": [11.2, 5.35, 9.08], "O80": [2.66, 5.85, 12.44], "O81": [10.92, 1.37, 0.15], "O82": [5.02, 3.19, 9.2], "O83": [7.24, 7.44, 10.39], "O84": [5.66, 3.89, 6.37], "O85": [4.77, 9.0, 7.75], "O86": [11.01, 5.53, 6.2], "O87": [10.32, 7.76, 0.46], "O88": [5.79, 7.75, 3.93], "O89": [1.85, 9.72, 11.23], "O90": [11.32, 0.68, 3.07], "O91": [0.34, 10.52, 1.32], "O92": [1.78, 7.91, 1.48], "O93": [3.21, 4.65, 3.4], "O94": [5.77, 2.87, 2.82], "O95": [1.49, 4.3, 7.12], "O96": [9.46, 7.66, 8.78], "O97": [2.02, 0.97, 1.05], "O98": [0.25, 3.07, 9.37], "O99": [-0.05, 0.22, 8.43], "O100": [5.94, 5.64, 1.81], "O101": [0.79, 7.34, 10.96], "O102": [4.95, 0.15, 0.26], "O103": [3.96, 3.14, 11.55], "O104": [9.7, 7.32, 3.42], "O105": [10.92, 4.94, 0.22], "O106": [3.21, 7.97, 9.54], "O107": [2.75, 10.79, 2.68], "O108": [4.66, 0.71, 8.61], "O109": [5.71, 0.85, 5.55], "Ta110": [2.76, 11.02, 0.64]}}, "gap_in_hse06_ev": 5.45, "gap_in_r2scan_ev": 4.37, "levels": [{"charges": "+1/0", "above_valence_edge_in_hse06_ev": 4.02, "below_conduction_edge_in_hse06_ev": 1.43, "above_valence_edge_in_r2scan_ev": 3.28}, {"charges": "0/−1", "above_valence_edge_in_hse06_ev": 4.62, "below_conduction_edge_in_hse06_ev": 0.83, "above_valence_edge_in_r2scan_ev": 3.85}], "vertical_levels": [{"from_charge": "+1", "to_charge": "0", "above_valence_edge_in_hse06_ev": 5.07, "below_conduction_edge_in_hse06_ev": 0.38}, {"from_charge": "0", "to_charge": "+1", "above_valence_edge_in_hse06_ev": 2.89, "below_conduction_edge_in_hse06_ev": 2.56}, {"from_charge": "0", "to_charge": "−1", "above_valence_edge_in_hse06_ev": 5.55, "below_conduction_edge_in_hse06_ev": -0.1, "notes_on_hse06": ["Here it lies within the conduction band."]}, {"from_charge": "−1", "to_charge": "0", "above_valence_edge_in_hse06_ev": 3.18, "below_conduction_edge_in_hse06_ev": 2.27}], "u_by_charge_in_hse06_ev": {"0": 0.61}, "states_in_hse06": [{"charge": "+1", "unpaired_electrons": 0, "lowest_of_the_charges_tried_at_fermi_levels": "below 4.02 eV", "formation_energy_in_r2scan_ev": -0.64, "correction_included_in_hse06_ev": 0.02, "bonds_of_the_added_Ta": "O at 1.90, O at 1.90, O at 1.93, O at 1.95, O at 2.15, O at 2.25 Å", "unpaired_electrons_tried_in_either_method": [0], "starts": {"HSE06": 1, "r²SCAN": 7}, "largest_force_ev_per_angstrom": 0.022, "relaxed_positions_of_atoms_that_moved_over_0.15_angstrom": {"Hf5": [6.55, 7.0, 0.43], "Hf8": [2.96, 7.63, 11.62], "Hf15": [0.38, 8.84, 0.27], "La22": [3.44, 2.99, 1.81], "La23": [7.32, 3.86, 1.18], "La37": [-0.03, 0.65, 10.83], "O44": [7.39, 8.67, 1.07], "O59": [4.72, 8.48, 0.94], "O63": [4.76, 6.69, 11.08], "O68": [11.26, 9.49, 10.39], "O71": [8.34, 6.05, 0.63], "O78": [6.5, 4.6, 10.9], "O87": [10.48, 7.86, 0.48], "O89": [2.22, 9.72, 11.47], "O91": [0.57, 10.67, 1.18], "O97": [2.03, 1.17, 0.98], "O107": [2.92, 10.89, 2.4], "Ta110": [2.64, 11.3, 0.56]}}, {"charge": "0", "unpaired_electrons": 1, "carriers": "on or beside the defect", "lowest_of_the_charges_tried_at_fermi_levels": "above 4.02 eV and below 4.62 eV", "formation_energy_in_r2scan_ev": 2.64, "bonds_of_the_added_Ta": "O at 1.94, O at 1.94, O at 2.01, O at 2.03, O at 2.21, O at 2.30 Å", "atoms_with_most_spin": [{"atom": "Ta110", "spin": 0.58}, {"atom": "La37", "spin": 0.1, "from_the_added_atom_angstrom": 3.2, "bonds": "O at 2.29, O at 2.35, O at 2.50, O at 2.54, O at 2.65, O at 2.74, O at 2.75, O at 2.97 Å"}], "unpaired_electrons_tried_in_either_method": [1], "starts": {"HSE06": 1, "r²SCAN": 8}, "largest_force_ev_per_angstrom": 0.005, "relaxed_positions_of_atoms_that_moved_over_0.15_angstrom": {"Hf1": [4.47, 4.73, 10.34], "Hf5": [6.54, 7.01, 0.42], "Hf8": [2.96, 7.61, 11.61], "Hf13": [7.2, 3.14, 9.47], "Hf15": [0.39, 8.82, 0.27], "La22": [3.41, 2.98, 1.8], "La36": [8.77, 9.41, 10.67], "O44": [7.4, 8.68, 1.05], "O45": [8.9, 2.93, 10.43], "O59": [4.74, 8.46, 0.92], "O63": [4.77, 6.66, 11.07], "O68": [11.29, 9.44, 10.37], "O71": [8.32, 6.05, 0.63], "O78": [6.56, 4.59, 10.86], "O87": [10.47, 7.82, 0.45], "O89": [2.23, 9.67, 11.44], "O91": [0.49, 10.64, 1.21], "O97": [2.01, 1.19, 1.04], "O102": [4.9, 0.02, 0.15], "O103": [4.11, 3.09, 11.56], "O107": [2.78, 10.85, 2.46], "Ta110": [2.58, 11.28, 0.51]}}, {"charge": "−1", "unpaired_electrons": 2, "carriers": "on or beside the defect", "lowest_of_the_charges_tried_at_fermi_levels": "above 4.62 eV", "formation_energy_in_r2scan_ev": 6.49, "correction_included_in_hse06_ev": 0.13, "bonds_of_the_added_Ta": "O at 1.99, O at 2.01, O at 2.04, O at 2.10, O at 2.22, O at 2.37 Å", "atoms_with_most_spin": [{"atom": "Ta110", "spin": 1.01}, {"atom": "O102", "spin": 0.15, "from_the_added_atom_angstrom": 2.1, "bonds": "Hf at 2.06, Hf at 2.06, Ta at 2.10, La at 3.04 Å"}, {"atom": "La22", "spin": 0.13, "from_the_added_atom_angstrom": 3.4, "bonds": "O at 2.34, O at 2.37, O at 2.42, O at 2.44, O at 2.57, O at 2.62 Å"}, {"atom": "La37", "spin": 0.1, "from_the_added_atom_angstrom": 3.2, "bonds": "O at 2.28, O at 2.37, O at 2.48, O at 2.55, O at 2.58, O at 2.71, O at 2.77, O at 3.01 Å"}], "other_minima": [{"uncorrected_energy_over_this_in_hse06_ev": 0.15, "unpaired_electrons": 0}], "unpaired_electrons_tried_in_either_method": [0, 2], "starts": {"HSE06": 2, "r²SCAN": 11}, "largest_force_ev_per_angstrom": 0.024, "relaxed_positions_of_atoms_that_moved_over_0.15_angstrom": {"Hf5": [6.58, 6.95, 0.38], "Hf8": [2.96, 7.65, 11.6], "Hf15": [0.41, 8.86, 0.27], "La31": [3.33, 10.26, 9.18], "O44": [7.42, 8.62, 1.02], "O45": [8.82, 2.99, 10.56], "O50": [2.54, 0.77, 10.47], "O56": [5.57, 9.46, 10.47], "O59": [4.75, 8.44, 0.91], "O63": [4.77, 6.69, 11.04], "O65": [1.8, 10.99, 7.41], "O68": [11.25, 9.47, 10.39], "O87": [10.5, 7.81, 0.46], "O89": [2.25, 9.71, 11.44], "O91": [0.44, 10.63, 1.27], "O97": [1.79, 1.23, 1.14], "O102": [4.9, -0.28, -0.19], "O107": [2.77, 10.88, 2.47], "Ta110": [2.56, 11.42, 0.55]}}]}